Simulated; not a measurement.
{"formula": "MoMn4Al", "space_group": "F-43m", "property": "magnetocrystalline anisotropy and orbital moments", "method": {"name": "r²SCAN with spin–orbit coupling, in the projected form, by second variation, summed by tetrahedra, without the spins' canting", "program": "dft", "known_error": "On 20 ferromagnetic metals in our tests, given their measured structures and orders, it had the measured easy direction for 16 and the anisotropy constant within a factor of two for 10, but another order can reverse its sign. r²SCAN has no unique form for spins that can tilt. On 60 random magnets with small cells, in the DFT code but with smearing, older PAW data and coarser k-meshes, the spin–orbit part in its multicollinear form, which we trust less, differed from the projected form's by a median of 21%, and had the other sign for 6."}, "notes": ["The anisotropy is for 0 K, and includes the dipolar energy. We haven't tested the orbital moments against measurements.", "The remaining notes are on the crystal's structure and ground state.", "r²SCAN can give a metal moments that are too large, or that the real one lacks, and can choose the wrong order."], "caution": "The crystal's structure or ground state is in some doubt; see the notes after the results.", "structure": {"cell": {"a": 6.842}, "sites": [["Mo", "4a", 0, 0, 0], ["Mn", "16e", 0.6243, 0.6243, 0.6243], ["Al", "4c", 0.25, 0.25, 0.25]], "relaxed_in": "r²SCAN", "starting_structure": "a calculated one from the Alexandria database"}, "values": {"anisotropy_constant_MJ_per_m3": 1.3, "anisotropy_energy_meV_per_magnetic_atom": 0.16, "easy_axis": "a", "hard_axis": "c", "direction_is_clear_of_the_k_point_error": true, "orbital_moments_μB": {"spins along a": {"Mn": 0.012}, "spins along b": {"Mn": 0.013}}}, "ground_state": {"method": "r²SCAN", "program": "dft", "energy_above_hull_meV_per_atom": 185, "magnetic_order": "antiferromagnetic"}, "notes_on_the_results": {"notes": ["In the calculated order, spins are opposed in 2/3 of the Mn–Mn pairs at 2.41 Å and in 2/3 at 2.43 Å. The real crystal's pattern can be another.", "Spin–orbit coupling is added to the collinear state by second variation. In r²SCAN the spin moments within atomic spheres are Mn ±2.64 μB.", "The easiest direction is a. Spins along b cost 0.163 meV per magnetic atom more, and along c, the hardest, 0.240. The barrier between the first two is K = 1.30 MJ/m³, to within about 0.05 from the k-points and how they are summed. The order has less symmetry than the crystal, and this is for the domain whose spins are reversed by the shortest step along [011] and kept by that along [110].", "In meV per magnetic atom, the energy along b less that along a is made of +0.149 from spin–orbit coupling in second variation with smearing, +0.012 from removing the smearing and +0.002 from the dipolar fields between the atoms (without a sample's shape). Half the change in each element's spin–orbit energy is Mo +0.157, Mn −0.006, Al −0.001. That splits what two elements cause together equally between them, and would add up to the first part if second order were exact.", "Orbital moments are means over a site's atoms, projected on orthogonalised (Löwdin) atomic orbitals, in second variation, and positive where parallel to the atom's spin.", "The dipolar part is summed over the spin density of the run without spin–orbit coupling. It leaves out each atom's field on itself, taking an atom to be all the points that lie nearest to it.", "In its projected form, r²SCAN sees the spin density only along the direction that is being tested, so a tilt of the spins away from that direction has no exchange field. Symmetry lets the spins cant when they lie along some of these directions. The projected form leaves out the energy of that canting, which can exceed the whole anisotropy, and reverse its sign.", "The finest k-mesh has 2,048 points. The directions' energies are summed on it by tetrahedra, which have no smearing but converge more slowly with the k-mesh. The density, the spin and orbital moments and the elements' shares have a Gaussian smearing of 0.1 eV. The PAW data and the cutoff, of 528 eV, are the defaults of the DFT code.", "The remaining notes are on the crystal's structure and ground state.", "In its magnetic order, a distortion strains the crystal by up to 1.6% and shifts atoms by up to 0.05 Å, which is averaged out in the structure that is given."]}, "run_times": {"this_property": ["r²SCAN single point (12 atoms, 256 k-points, spin-polarised): 90 s on 4 vCPUs (Intel Xeon).", "NumPy and SciPy, dipolar sum over the spin density: 10 s on 4 vCPUs (Intel Xeon).", "r²SCAN single point with force-theorem magnetic anisotropy, continued from the converged state (12 atoms, 256 k-points, 2,048-point k-mesh for the non-self-consistent bands, spin-polarised): 18 min on 4 vCPUs (Intel Xeon).", "Together these used 79 vCPU-minutes."]}}